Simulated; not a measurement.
{"formula": "CsRbCa2As2", "space_group": "P4mm", "property": "orbital make-up of the electronic states", "method": {"name": "r²SCAN+rVV10, with Löwdin's projections of the states", "program": "our DFT code", "known_error": "In our tests on 61 crystals, our DFT code and VASP agreed within 0.05 eV on a centre and 1 point on a share nine times in ten, but another choice of orbitals often changes a share by 10 to 60% of itself, and typically moves a centre by 0.1 eV, or by 0.3 for an early metal's d and 0.7 for a metal's p."}, "notes": ["Our DFT code projects the states on free atoms' orbitals, made orthogonal by Löwdin's method, and our own script averages over energy, so counts and shares are approximate.", "A shell's centre is the mean energy of the middle 80% of its filled states, over all its element's atoms, and its marks are the means around their 10% and 90% points. Its count includes its share of the bonds, so a formally empty shell has one too.", "Energies are from the valence-band top, and states are counted down to −17 eV. A shell may have gaps between its marks, so its centre is a mean and needn't be a level. Weight in a distant band can pull a mark far out, and the centre too.", "The shares of the highest filled and the lowest empty state are means over any states that are degenerate with them. Those within 0.3 eV can differ, since a flatter band nearby can outweigh that state.", "The empty d shell of Ca is projected on for the shares, and not for the counts.", "The empty d shell of Cs isn't projected on, so the other atoms' shares take in part of that weight.", "The d shell of Ca is wide enough to take in part of the neighbours' states, so its weight in the filled states can be too high.", "These states are calculated without spin–orbit coupling, which would split Cs 5p and Rb 4p.", "The remaining notes are on the crystal's structure and ground state.", "The gap in r²SCAN+rVV10 is typically 20 to 30% too narrow, by our tests."], "caution": "Some of these results are doubtful; see the notes after them.", "values": {"filled_shells": {"Cs 5p": {"electrons_per_atom": 6.0, "centre_eV": -9.11, "lower_mark_eV": -9.4, "upper_mark_eV": -8.5}, "Rb 4p": {"electrons_per_atom": 6.0, "centre_eV": -11.91, "lower_mark_eV": -11.9, "upper_mark_eV": -11.9}, "As 4s": {"electrons_per_atom": 1.8, "centre_eV": -8.69, "lower_mark_eV": -9.3, "upper_mark_eV": -8.4}, "As 4p": {"electrons_per_atom": 4.9, "centre_eV": -0.6, "lower_mark_eV": -1.4, "upper_mark_eV": -0.2}}, "shares_within_0.3_eV_of_the_valence_band_top_percent": {"As 4p": 81, "Ca 3d": 14, "the rest": 5}, "shares_within_0.3_eV_of_the_conduction_band_bottom_percent": {"As 4s": 24, "As 4p": 5, "Ca 3d": 3, "the rest": 68}, "shares_of_the_highest_filled_state_percent": {"As 4p": 94, "the rest": 6}, "shares_of_the_lowest_empty_state_percent": {"As 4s": 26, "As 4p": 2, "the rest": 72}}, "structure": {"cell": {"a": 5.133, "c": 8.06}, "sites": [["Cs", "1a", 0, 0, 0], ["Rb", "1b", 0.5, 0.5, 0.2537], ["Ca", "2c", 0.5, 0, 0.6255], ["As", "1a", 0, 0, 0.4443], ["As", "1b", 0.5, 0.5, 0.8082]], "relaxed_in": "r²SCAN+rVV10", "starting_structure": "a calculated one from the Open Quantum Materials Database"}, "ground_state": {"method": "r²SCAN+rVV10", "program": "our DFT code", "energy_above_hull_meV_per_atom": 4, "magnetic_order": "none"}, "notes_on_the_results": {"notes": ["The highest energy at which Cs 5p holds most of the states is −8.98 eV, with no empty range between that and the next filled states. The highest energy at which Rb 4p holds most of the states is −11.83 eV, and the next band begins 2.25 eV above that.", "The rest of the states lies in shells that aren't named, such as most elements' outer s, or in no orbital, as between the atoms. At the conduction-band bottom it is so large that the named shells are a poor description. Most metals' empty p shells aren't projected on, so their neighbours' counts and shares take in part of that weight."]}, "run_times": {"this_property": ["Our DFT code, r²SCAN+rVV10 single point with density of states, 2 runs (6 atoms, 75 k-points, 847-point k-mesh for the density of states): 10 to 19 s each on 16 vCPUs.", "Of these, the runs added for the analysis of the shells (methods run: r²SCAN+rVV10) used 5.1 vCPU-minutes.", "Of these, the runs added for the analysis of the band edges (methods run: r²SCAN+rVV10) used 2.7 vCPU-minutes.", "A calculation may also rest on runs that weren't added for it."]}}